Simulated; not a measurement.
{"formula": "CrMo2Se2S4", "space_group": "R3m", "property": "lattice thermal conductivity", "of": {"temperature_K": 600}, "method": {"name": "the phonons' Boltzmann equation with three-phonon, four-phonon and isotope scattering but none by spins, and wave-like tunnelling between branches, on forces from r²SCAN+rVV10", "program": "The DFT code, phono3py 4.13 and FourPhonon 1.3, with our own scripts for the force constants", "known_error": "In our test of r²SCAN+rVV10 near 300 K on 14 crystals of layers or chains, and none of molecules, it was typically a factor of 1.4 from the measured value, and mostly too high. None of those was a metal or a magnet, or held hydrogen."}, "notes": ["The conductivity is a mean over directions, for the perfect lattice as it is at 0 K, whether or not that survives to this temperature.", "The force constants were fitted to the forces in 40 randomly displaced supercells, without the long-range forces of Born charges, for which the crystal's gap in r²SCAN+rVV10 is too narrow.", "The strongest bonds set the cubic forces' share, which says little of a loosely held atom.", "The carriers' medians are weighted by the heat that each mode carries, and that of the free path needn't be the product of the other two. These medians follow whichever modes still carry the heat, so more scattering can raise them.", "Branches are counted from the lowest at each wavevector.", "The phonons' mesh has 1,089 wavevectors, and a listed mode's share of the heat is that of all its equivalent wavevectors together. The modes nearest Γ also stand for the longer waves that the mesh misses, so their shares, and those of the lowest frequencies, depend on the mesh.", "The grains' walls are taken to scatter every phonon.", "The crystal is taken as perfectly ordered, and any mixing of its elements on one kind of site, as in a solid solution, would usually lower the conductivity, and greatly if their masses differ widely.", "An element's sites are numbered in the order in which the structure lists them.", "The heat capacity and the diffusivity too are the vibrations' alone.", "Wavevectors q are in the reciprocal axes of the conventional cell.", "The remaining notes are on the crystal's structure and ground state.", "r²SCAN+rVV10 can choose the wrong magnetic order, or give one to a crystal that really has none."], "caution": "Some of these results are doubtful; see the notes after them.", "structure": {"cell": {"a": 3.203, "c": 56.737}, "sites": [["Cr", "3a", 0, 0, 0], ["Mo", "3a", 0, 0, 0.2213], ["Mo", "3a", 0, 0, 0.4454], ["Se", "3a", 0, 0, 0.3052], ["Se", "3a", 0, 0, 0.3615], ["S", "3a", 0, 0, 0.0849], ["S", "3a", 0, 0, 0.1394], ["S", "3a", 0, 0, 0.5274], ["S", "3a", 0, 0, 0.5819]], "relaxed_in": "r²SCAN+rVV10", "starting_structure": "a calculated one from the Alexandria database"}, "values": {"conductivity_W_per_m_K": 23, "conductivity_by_axis_W_per_m_K": null, "isotopically_pure_conductivity_W_per_m_K": 25, "conductivity_in_100_nm_grains_W_per_m_K": 14, "frequency_below_which_heat_is_carried_in_100_nm_grains_cm-1": {"50%": 114, "90%": 172}, "percent_of_heat_by_the_lowest_three_branches_in_100_nm_grains": 27, "lattice_thermal_diffusivity_mm2_per_s": 11, "isochoric_heat_capacity_MJ_per_m3_K": 2.14, "heat_carriers": {"median_free_path_nm": 63, "median_speed_km_per_s": 3.5, "median_lifetime_ps": 14, "percent_of_heat_capacity_that_carries_half_the_heat": 4.5}, "frequency_below_which_heat_is_carried_cm-1": {"50%": 99, "90%": 167}, "percent_of_heat_by_frequency_cm-1": {"0 to 80": 37, "80 to 100": 14, "100 to 120": 13, "120 to 140": 16, "140 to 160": 7, "160 to 180": 7, "180 to 200": 2, "over 200": 4}, "percent_of_heat_by_branch": {"1": 10, "2": 7, "3": 10, "4": 12, "5": 10, "6": 9, "7 to 27": 41}, "modes_that_carry_the_most_heat": [{"branch": 8, "at": "q = (1/11, 0, 0)", "equivalent_wavevectors": 6, "frequency_cm-1": 73, "speed_km_per_s": 6.2, "lifetime_ps": 20, "percent_of_heat": 1.2}, {"branch": 8, "at": "q = (1/11, 0, 1/3)", "equivalent_wavevectors": 6, "frequency_cm-1": 73, "speed_km_per_s": 6.2, "lifetime_ps": 21, "percent_of_heat": 1.2}, {"branch": 8, "at": "q = (0, 1/11, 1/3)", "equivalent_wavevectors": 6, "frequency_cm-1": 73, "speed_km_per_s": 6.2, "lifetime_ps": 20, "percent_of_heat": 1.2}, {"branch": 8, "at": "q = (1/11, 0, 2/3)", "equivalent_wavevectors": 6, "frequency_cm-1": 73, "speed_km_per_s": 6.2, "lifetime_ps": 21, "percent_of_heat": 1.1}, {"branch": 8, "at": "q = (0, 1/11, 2/3)", "equivalent_wavevectors": 6, "frequency_cm-1": 73, "speed_km_per_s": 6.2, "lifetime_ps": 21, "percent_of_heat": 1.1}, {"branch": 8, "at": "q = (1/11, 0, 1)", "equivalent_wavevectors": 6, "frequency_cm-1": 73, "speed_km_per_s": 6.2, "lifetime_ps": 21, "percent_of_heat": 0.9}, {"branch": 8, "at": "q = (1/11, 0, 4/3)", "equivalent_wavevectors": 6, "frequency_cm-1": 73, "speed_km_per_s": 6.2, "lifetime_ps": 21, "percent_of_heat": 0.8}, {"branch": 9, "at": "q = (1/11, 1/11, 1)", "equivalent_wavevectors": 12, "frequency_cm-1": 120, "speed_km_per_s": 5.2, "lifetime_ps": 14, "percent_of_heat": 0.7}], "heat_capacity_weighted_anharmonic_linewidth_percent_of_frequency": 0.78, "cubic_forces_at_classical_thermal_displacements_percent_of_harmonic": 17, "four_phonon_percent_of_heat_carrying_phonons_scattering": 7, "tunnelling_percent_of_conductivity": 0}, "ground_state": {"method": "r²SCAN+rVV10", "program": "dft", "energy_above_hull_meV_per_atom": 62, "magnetic_order": "antiferromagnetic"}, "notes_on_the_results": {"notes": ["The values by direction aren't settled, since the mesh of phonons is too coarse for them.", "The forces are those of the antiferromagnetic state that was calculated, at 0 K. Its spins then have less symmetry than the crystal, so the fit averages the force constants over their domains, and misses the harmonic forces by 2.6%. Heat that the spins carry is left out, and so is their scattering of phonons. That scattering would lower the lattice's part, above all where the spins are disordered. In our test at 300 K, MnF₂, MnO and MnTe, and NiO and Fe₂O₃ with a U, came out at 0.7 to 1.4 times their measured conductivities, but Cr₂O₃ at 3.4 times.", "The conductivity would be 12% higher without four-phonon scattering, and 19% lower in the relaxation-time approximation.", "Our own correction for the longest sound waves, which phono3py's mesh samples poorly, gives 4% of the conductivity.", "By the fitted force constants, the lowest optical mode at Γ is 22 cm⁻¹, moving the atoms mostly perpendicular to c, with 45% of its kinetic energy on Se (23% on Se2 and 22% on Se1), 24% on Mo (15% on Mo1), 16% on S and 15% on Cr; and the lowest mode of the waves that double the cell, at q = (0, 0, 3/2), is 12 cm⁻¹, moving the atoms mostly perpendicular to c, with 40% of its kinetic energy on Se (21% on Se1 and 20% on Se2), 28% on Mo (27% on Mo1), 19% on S and 13% on Cr. Under 40 cm⁻¹ the fit can be off by tens of cm⁻¹, and can hide a weak instability. A mode can be low because its atoms are heavy, so these shares needn't show which atom is held most loosely.", "A separate calculation of its harmonic spectrum, by frozen waves, found no imaginary mode at its own wavevectors.", "The remaining notes are on the crystal's structure and ground state.", "The crystal's relaxation began in space group P3m1 with 9 atoms in the primitive cell, and didn't keep that symmetry.", "Calculated moments can open a gap as narrow as this crystal's in one that is really a metal, as r²SCAN's do in TaSe₂, though a real gap may also be wider."]}, "run_times": {"this_property": ["Drawing of randomly displaced supercells: 3 s on 4 vCPUs (Intel Xeon).", "r²SCAN+rVV10 single point, 42 runs (spin-polarised): from 2.5 min (108 atoms, 12 k-points) to 9.8 min (180 atoms, 12 k-points) on 16 vCPUs, summing to 3.5 h.", "r²SCAN+rVV10 single point, 2 runs (180 atoms, 24 k-points, spin-polarised): 10 to 12 min each on 32 vCPUs (Intel Xeon).", "phono3py and FourPhonon, phonon Boltzmann transport with three-phonon scattering and randomly sampled four-phonon processes, after a fit of force constants to given forces (9 atoms, 1,089 three-phonon q-points): 5.3 min on 16 vCPUs (AMD EPYC).", "Together these used 69 vCPU-hours."]}}